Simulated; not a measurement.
{"formula": "RbCdBr3", "space_group": "Pnma", "property": "band gap under pressure", "method": {"name": "r²SCAN+rVV10, from cells of slightly less and more volume with the shape and atoms relaxed, at 0 K", "program": "dft", "known_error": "In our tests of r²SCAN on nine mostly stiff crystals without moments, the gap's dE/d ln V was on average 1.0 eV from the measured one and its dE/dP 7 meV per GPa, though a soft crystal's error per GPa can be many times that."}, "notes": ["The remaining notes are on the crystal's structure and ground state.", "The gap of a halide in r²SCAN+rVV10 is typically 25 to 35% too narrow, by our tests."], "caution": "Some of these results are doubtful; see the notes after them.", "structure": {"cell": {"a": 9.397, "b": 4.197, "c": 15.585}, "sites": [["Rb", "4c", 0.0719, 0.25, 0.1733], ["Cd", "4c", 0.3358, 0.25, 0.9433], ["Br", "4c", 0.2133, 0.25, 0.7893], ["Br", "4c", 0.3324, 0.25, 0.5047], ["Br", "4c", 0.4722, 0.25, 0.1031]], "relaxed_in": "r²SCAN+rVV10", "starting_structure": "a calculated one from the Materials Project"}, "values": {"gap_slope_with_pressure_meV_per_GPa": 42.1, "gap_slope_with_log_volume_eV": -0.94, "least_direct_gap_slope_with_log_volume_eV": -1.49, "hydrostatic_bulk_modulus_GPa": 22.2}, "ground_state": {"method": "r²SCAN+rVV10", "program": "dft", "energy_above_hull_meV_per_atom": 0, "band_gap_eV": 3.47, "magnetic_order": "none"}, "notes_on_the_results": {"notes": ["With 2% less and more volume (steps of 0.02 in ln V), and the shape and atoms relaxed, the pressure changes by +0.47 and −0.42 GPa, which is a bulk modulus of 22.2 GPa. Each 1% of volume changes a by 0.45%, b by 0.24% and c by 0.31%.", "The r²SCAN+rVV10 gap changes by +20 meV when squeezed and by −18 meV when stretched, so dE/d ln V is −0.94 eV and dE/dP is 42.1 meV per GPa.", "The least direct gap changes by +31 meV when squeezed and by −28 meV when stretched, so its dE/d ln V is −1.49 eV and its dE/dP is 67.0 meV per GPa.", "A slope of under 1 eV in the volume is within the method's error, so even its sign is unsure.", "The remaining notes are on the crystal's structure and ground state.", "Learned potentials relaxed some other structures of this formula and put them higher, and DFT didn't calculate them, so one may still be lower."]}, "run_times": {"this_property": ["r²SCAN+rVV10 relaxation in a fixed cell, 8 runs (20 atoms, 72 k-points): from 14 s (2 steps) to 64 s (3 steps) on 16 vCPUs, summing to 3.5 min.", "r²SCAN+rVV10 single point with band energies, 3 runs (20 atoms, 16 k-points): from 9 s (bands at 46 k-points) to 15 s (bands at 52 k-points) on 16 vCPUs (AMD EPYC), summing to 36 s.", "Together these used 66 vCPU-minutes."]}}